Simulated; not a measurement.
{"formula": "BaSr2Ca2F10", "space_group": "I4/mmm", "property": "lattice thermal conductivity", "of": {"temperature_K": 300}, "method": {"name": "the phonons' Boltzmann equation with three-phonon, four-phonon and isotope scattering, and wave-like tunnelling between branches, on forces from r²SCAN", "program": "The DFT code, phono3py 4.13 and FourPhonon 1.3, with our own scripts for the force constants", "known_error": "In our test of r²SCAN near 300 K on 7 crystals with such strongly damped phonons, it was typically a factor of 1.4 from the measured value, and mostly too low."}, "notes": ["Ba and Sr are ordered here on sites with like surroundings, over which a real sample may mix them at random. The conductivity is the ordered model's. Scattering by disorder is left out, so the disordered alloy's may be several times lower, above all where it mixes unlike masses.", "The conductivity is a mean over directions, for the perfect lattice as it is at 0 K, whether or not that survives to this temperature.", "The force constants were fitted to the forces in 70 randomly displaced supercells, with Born charges found by perturbation theory with r²SCAN.", "The strongest bonds set the cubic forces' share, which says little of a loosely held atom.", "The carriers' medians are weighted by the heat that each mode carries, and that of the free path needn't be the product of the other two. These medians follow whichever modes still carry the heat, so more scattering can raise them.", "Branches are counted from the lowest at each wavevector.", "The phonons' mesh has 486 wavevectors, and a listed mode's share of the heat is that of all its equivalent wavevectors together. The modes nearest Γ also stand for the longer waves that the mesh misses, so their shares, and those of the lowest frequencies, depend on the mesh.", "Tunnelling between branches is in the conductivity, and is left out of the shares of the heat and of the medians.", "An element's sites are numbered in the order in which the structure lists them.", "Wavevectors q are in the reciprocal axes of the conventional cell.", "The remaining notes are on the crystal's structure and ground state.", "The gap of a halide in r²SCAN is typically 25 to 35% too narrow, by our tests."], "caution": "Some of these results are doubtful; see the notes after them.", "values": {"conductivity_W_per_m_K": 3.6, "conductivity_by_axis_W_per_m_K": {"a": 4.1, "b": 4.1, "c": 2.7}, "isotopically_pure_conductivity_W_per_m_K": 3.6, "conductivity_in_100_nm_grains_W_per_m_K": 2.9, "conductivity_by_axis_within_one_100_nm_grain_W_per_m_K": {"a": 3.4, "b": 3.4, "c": 1.9}, "frequency_below_which_heat_is_carried_in_100_nm_grains_cm-1": {"50%": 82, "90%": 236}, "percent_of_heat_by_the_lowest_three_branches_in_100_nm_grains": 45, "lattice_thermal_diffusivity_mm2_per_s": 1.5, "isochoric_heat_capacity_MJ_per_m3_K": 2.38, "heat_carriers": {"median_free_path_nm": 11, "median_speed_km_per_s": 2.5, "median_lifetime_ps": 4.8, "percent_of_heat_capacity_that_carries_half_the_heat": 1.9}, "frequency_below_which_heat_is_carried_cm-1": {"50%": 69, "90%": 224}, "percent_of_heat_by_frequency_cm-1": {"0 to 50": 35, "50 to 100": 32, "100 to 150": 15, "150 to 200": 5, "200 to 250": 7, "250 to 300": 5, "over 300": 1}, "percent_of_heat_by_branch": {"1": 15, "2": 21, "3": 18, "4": 6, "5": 7, "6": 3, "7 to 45": 29}, "modes_that_carry_the_most_heat": [{"branch": 3, "at": "q = (0, 0, 1/3)", "equivalent_wavevectors": 2, "frequency_cm-1": 23, "speed_km_per_s": 5.9, "lifetime_ps": 110, "percent_of_heat": 5.6}, {"branch": 2, "at": "q = (1/9, 0, 1/3)", "equivalent_wavevectors": 8, "frequency_cm-1": 30, "speed_km_per_s": 2.7, "lifetime_ps": 32, "percent_of_heat": 4.3}, {"branch": 2, "at": "q = (1/9, 0, 0)", "equivalent_wavevectors": 4, "frequency_cm-1": 28, "speed_km_per_s": 2.8, "lifetime_ps": 50, "percent_of_heat": 4.3}, {"branch": 3, "at": "q = (1/9, 0, 1/3)", "equivalent_wavevectors": 8, "frequency_cm-1": 49, "speed_km_per_s": 4.1, "lifetime_ps": 7.9, "percent_of_heat": 2.5}, {"branch": 1, "at": "q = (1/9, 0, 1/3)", "equivalent_wavevectors": 8, "frequency_cm-1": 29, "speed_km_per_s": 2.8, "lifetime_ps": 16, "percent_of_heat": 2.4}, {"branch": 3, "at": "q = (1/9, 0, 0)", "equivalent_wavevectors": 4, "frequency_cm-1": 46, "speed_km_per_s": 4.6, "lifetime_ps": 10, "percent_of_heat": 2.3}, {"branch": 2, "at": "q = (1/9, 0, 2/3)", "equivalent_wavevectors": 8, "frequency_cm-1": 36, "speed_km_per_s": 2.8, "lifetime_ps": 21, "percent_of_heat": 2.3}, {"branch": 5, "at": "q = (0, 0, 2/3)", "equivalent_wavevectors": 2, "frequency_cm-1": 45, "speed_km_per_s": 5.7, "lifetime_ps": 26, "percent_of_heat": 1.6}], "heat_capacity_weighted_anharmonic_linewidth_percent_of_frequency": 4.1, "cubic_forces_at_classical_thermal_displacements_percent_of_harmonic": 20, "four_phonon_percent_of_heat_carrying_phonons_scattering": 10, "tunnelling_percent_of_conductivity": 14}, "measured": ["Measured on Ca0.4Sr0.4Ba0.2F2 (alloy, Fm-3m): thermal conductivity 1.8 W/(m K) (300 K, absolute steady-state longitudinal heat flow)."], "structure": {"cell": {"a": 4.029, "c": 29.048}, "sites": [["Ba", "2a", 0, 0, 0], ["Sr", "4e", 0, 0, 0.3918], ["Ca", "4e", 0, 0, 0.2044], ["F", "4d", 0, 0.5, 0.25], ["F", "8g", 0, 0.5, 0.0576], ["F", "8g", 0, 0.5, 0.1585]], "relaxed_in": "r²SCAN", "starting_structure": "a calculated one, made by putting other elements into a structure from the Materials Project or the Crystallography Open Database and relaxing it with the learned potential PET-OMat"}, "ground_state": {"method": "r²SCAN", "program": "dft", "energy_above_hull_meV_per_atom": 32, "magnetic_order": "none"}, "notes_on_the_results": {"notes": ["The conductivity would be 11% higher without four-phonon scattering, and 1% lower in the relaxation-time approximation.", "Our own correction for the longest sound waves, which phono3py's mesh samples poorly, gives 5% of the conductivity.", "The grains' walls are taken to scatter every phonon. The conductivity in grains includes 0.50 W/(m K) of tunnelling, which was calculated again with the walls' scattering added to the modes' widths. The values by axis within one grain include tunnelling.", "Tunnelling isn't calculated again for the mean values without four-phonon scattering and with one isotope of each element, but is held at 0.50 W/(m K).", "By the fitted force constants, the lowest optical mode at Γ is 60 cm⁻¹, moving the atoms mostly perpendicular to c, with 59% of its kinetic energy on Sr and 34% on F (25% on F3); and the lowest mode of the waves that double the cell, at the zone-boundary point q = (0, 0, 1), is 28 cm⁻¹, moving the atoms mostly perpendicular to c, with 40% of its kinetic energy on Ba, 31% on Sr and 27% on F (18% on F2). Under 40 cm⁻¹ the fit can be off by tens of cm⁻¹, and can hide a weak instability. A mode can be low because its atoms are heavy, so these shares needn't show which atom is held most loosely.", "At 300 K its phonons are strongly damped. Heat then also shifts their frequencies, which is left out, and can change the value by a third or more.", "A separate calculation of its harmonic spectrum, by frozen waves, found no imaginary mode at its own wavevectors."]}, "run_times": {"this_property": ["Drawing of randomly displaced supercells: 2 s on 4 vCPUs (AMD EPYC).", "r²SCAN single point, 54 runs: from 6 s (60 atoms, 6 k-points) to 19 s (75 atoms, 2×2×2 k-mesh) on 16 vCPUs (AMD EPYC), summing to 9.0 min.", "r²SCAN single point, 20 runs: from 13 s (45 atoms, 3 k-points) to 26 s (45 atoms, 6 k-points) on 4 vCPUs (AMD EPYC), summing to 6.6 min.", "r²SCAN DFPT permittivity and Born charges with their ground state (15 atoms, 49 k-points, further k-points of its own for the field's response): 11 s on 16 vCPUs (AMD EPYC).", "phono3py and FourPhonon, phonon Boltzmann transport with three-phonon scattering and randomly sampled four-phonon processes, after a fit of force constants to given forces (15 atoms, 486 three-phonon q-points): 4.2 min on 16 vCPUs (AMD EPYC).", "Together these used 4.0 vCPU-hours."]}}